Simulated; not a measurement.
{"formula": "La2GeSi", "space_group": "Pmc2_1", "property": "electric field gradients and quadrupole couplings", "method": {"name": "r²SCAN", "program": "dft", "known_error": "These runs use the DFT code's usual PAW data, as the ground state did."}, "notes": ["The gradients are for atoms at rest. Vzz is the tensor's principal value of largest size. A coupling is the size of eQVzz/h, for the isotope's tabulated quadrupole moment Q (Stone, IAEA, INDC(NDS)-0833, 2021). A site's number counts its element's sites in the structure's order.", "The gradients are those of the magnetic state, whose order, uneven filling of the orbitals or slight distortion can give a site a gradient or an asymmetry that the structure's symmetry forbids. Where it makes a site's atoms differ, the largest is given. An NQR line leaves out the hyperfine field of that order, which would split it."], "caution": "Some of these results are doubtful; see the notes after them.", "values": {"sites": {"La1": {"Vzz_1e21_V_per_m2": 6.85, "asymmetry": 0.2, "Vzz_axis": "towards a neighbouring Ge", "isotope": "139La", "quadrupole_coupling_size_MHz": 34.1, "highest_NQR_line_MHz": 7.28}, "La2": {"Vzz_1e21_V_per_m2": 5.5, "asymmetry": 0.14, "Vzz_axis": "at 61° to its shortest bond (to Ge)", "isotope": "139La", "quadrupole_coupling_size_MHz": 27.4, "highest_NQR_line_MHz": 5.85}, "Ge": {"Vzz_1e21_V_per_m2": -9.84, "asymmetry": 0.56, "isotope": "73Ge", "quadrupole_coupling_size_MHz": 46.6, "highest_NQR_line_MHz": 7.57}, "Si": {"Vzz_1e21_V_per_m2": -4.06, "asymmetry": 0.58}}}, "structure": {"cell": {"a": 4.083, "b": 6.105, "c": 8.484}, "sites": [["La", "2a", 0, 0.1335, 0], ["La", "2b", 0.5, 0.3632, 0.3604], ["Ge", "2a", 0, 0.371, 0.6469], ["Si", "2b", 0.5, 0.1277, 0.7148]], "relaxed_in": "r²SCAN", "starting_structure": "a guess, made by putting other elements into another crystal's structure, and relaxing or resizing it with learned potentials"}, "ground_state": {"method": "r²SCAN", "program": "dft", "energy_above_hull_meV_per_atom": 29, "magnetic_order": "antiferromagnetic"}, "notes_on_the_results": {"notes": ["At Ge and Si, a coarser mesh of k-points may change the gradient by up to a quarter, or by 0.04 × 10²¹ V/m² where it is small.", "The remaining notes are on the crystal's structure and ground state.", "Learned potentials relaxed some other structures of this formula and put them higher, and DFT didn't calculate them, so one may still be lower.", "Only some starts reach its moments, and DFT often gives such a metal moments that the real one lacks, so this one's may not be real."]}, "run_times": {"this_property": ["r²SCAN single point with electric field gradients (8 atoms, 1,890 k-points, spin-polarised): 6.2 min on 16 vCPUs (Intel Xeon).", "r²SCAN single point with electric field gradients on a coarser k-mesh as a check (8 atoms, 936 k-points, spin-polarised): 8.3 min on 4 vCPUs (Intel Xeon).", "Together these used 2.2 vCPU-hours."]}}